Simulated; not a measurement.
{"formula": "ScTiAl2", "space_group": "P4/mmm", "property": "plasma frequency and Fermi velocity", "method": {"name": "r²SCAN", "program": "The DFT code and BoltzTraP2 26.3.1", "known_error": "In our tests on 28 metals, its plasma frequencies missed the measured ones by 13% in the median and were mostly too high, most of all in the magnets Fe and FeSn, at 1.7 and 2.6 times the measured."}, "notes": ["BoltzTraP2 interpolated the bands from 354 irreducible k-points. The sums over the Fermi surface are at 300 K, without spin–orbit coupling. The plasma frequency is Drude's, unscreened. All electrons are taken to have one mean free path λ, which isn't calculated. Correlations that make electrons heavier are left out.", "These are the figures of the magnetic order that is given, and can change much with that order.", "The remaining notes are on the crystal's structure and ground state.", "r²SCAN can give a metal moments that are too large, or that the real one lacks, and can choose the wrong order."], "structure": {"cell": {"a": 4.097, "c": 4.254}, "sites": [["Sc", "1a", 0, 0, 0], ["Ti", "1c", 0.5, 0.5, 0], ["Al", "2e", 0, 0.5, 0.5]], "relaxed_in": "r²SCAN", "starting_structure": "a calculated one from the Alexandria database"}, "values": {"plasma_frequency_eV": 3.7, "rms_fermi_velocity_1e5_m_per_s": 4.55, "resistivity_times_mean_free_path_1e-16_ohm_m2": 18.1, "lowest_plasma_frequency_eV": 2.55, "highest_plasma_frequency_eV": 4.16, "resistivity_times_mean_free_path_along_best_axis_1e-16_ohm_m2": 14.7, "resistivity_times_mean_free_path_along_worst_axis_1e-16_ohm_m2": 33.9}, "ground_state": {"method": "r²SCAN", "program": "dft", "energy_above_hull_meV_per_atom": 24, "magnetic_order": "antiferromagnetic"}, "notes_on_the_results": {"notes": ["The plasma frequency is 4.16 eV in the ab plane and 2.55 along c, with a root mean square of 3.70. On their own k-mesh, these sums have 0.45 states per eV and atom at the Fermi level.", "The resistivity times λ is 14.7 × 10⁻¹⁶ Ω m² in the ab plane and 33.9 along c, with a harmonic mean of 18.1."]}, "run_times": {"this_property": ["r²SCAN single point with band energies, 5 runs (8 atoms, 576 k-points, spin-polarised): from 11 s (bands at 65 k-points) to 26 s (bands at 320 k-points) on 16 vCPUs (Intel Xeon), summing to 82 s.", "BoltzTraP2, band interpolation and Boltzmann transport, 3 runs (8 atoms, 12 bands): from 4 s (65 irreducible k-points) to 6 s (354 irreducible k-points) on 4 vCPUs (AMD EPYC), summing to 14 s.", "Together these used 23 vCPU-minutes."]}}